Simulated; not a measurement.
{"step": "Rh(hfac)(CO)2* → Rh(CO)2* + hfac*", "covered_by": "hfac*, 1 in the cell, or 0.6 a nm²", "abbreviations": {"hfac": "hexafluoroacetylacetonate, C5HO2F6"}, "face": "Rh(111)", "about": "Part of a network of reactions for the thermal atomic layer deposition of Rh on itself. The slab was cut from the crystal at rev-vdW-DF2's lattice (a = 3.811 Å), and is 6.6 Å thick, with its lowest 50% of atoms held. In rev-vdW-DF2's tests of this slab with Cl, CO and an adatom, a finer k-mesh than the energies' moved an energy of adsorption by up to 0.01 eV (0.6%), a wider cell (where the site was the same) by 0.04 eV (2.1%), and more held layers by 0.06 eV (3.0%), where the percentages are of those energies' mean size. The clean slab has no moment in rev-vdW-DF2, but r²SCAN+rVV10 has a magnetic state that is 3 meV an atom lower, which isn't used.", "method": "Plane-wave PAW DFT in our DFT code. rev-vdW-DF2 made the structures and vibrations, from starts that learned potentials proposed, and r²SCAN+rVV10, optB88-vdW and RPBE are single points on those structures. optB88-vdW is close kin to rev-vdW-DF2, so their agreement shows little. RPBE has no dispersion, so it binds large fragments too weakly, to the slab and to each other. A star marks what is adsorbed. Energies are electronic, with no zero-point energy unless they say so. PET-MAD ran with D3 dispersion. The slab is Rh100, with its lowest 50 atoms held, in a cell of 1.57 nm² by 25 Å, with a dipole correction. Its k-mesh is 2×2 shifted for structures and 3×3 for energies, which are extrapolated from a Gaussian smearing of 0.2 eV. Each energy had a search for lower electronic states. rev-vdW-DF2's also tested for a magnet, and the other methods have spin only where it found one. In a bond or a structure the slab's atoms are marked (s) and the layer's (l), and z is from the slab's highest atom under the layer alone. Atoms count as bonded within 1.22 times the sum of their covalent radii plus 0.1 Å, and hollows of different stacking aren't told apart. Wavenumbers are with the slab held still, so by the reduced mass the stretch of a bond to one of its atoms is too low, by up to about half where that atom is much the lighter. The layer is held still too, so the stretch of a heavy atom's bond to one of its light atoms can be several times too low. The layer's copies are spectators, and whatever the equation names is added to them. Every structure has that same count, which stay whole on the slab but are arranged anew, and its energy is taken against the layer alone, as its own search arranged it, which needn't be the lowest way. What is added can squeeze the spectators into the rest of a small cell, which can cost more than on a wide face at this coverage. Only a metal atom that is added, bare or in a complex, may bond to spectators, and not if one of its ligands is their like. Any other bond to one counts as another species, and so as another step. Whether such a layer would form, or last at a process's temperature, isn't tested here. Each reactant and product is at its lowest found, in a cell of its own with the whole layer. But Rh(hfac)(CO)2* was sought by landing the free molecule, so a lower form may lie behind a barrier. A path may pass through such a form, and the values still count from the given one.", "the_layer_alone_in_rev-vdW-DF2": {"copies_by_their_bonds": {"C to 1 Rh (×3); O to 1 Rh; O to 2 Rh": 1}}, "search": "The learned potential PET-MAD began 32 scans, tried tops in 80 further arrangements of the spectators, and refined the lowest. DFT tried 3 of its lowest paths, and a lower one may exist. Moves between sites, of the spectators too, are taken to be faster than the step.", "known_errors": ["Against 15 barriers of small molecules on Ru, Rh, Ir and NiAl, derived from measurements (three are those of functionals that match molecular beams, one of them RPBE), the mean absolute error was 0.41 eV (46% of the mean size) in rev-vdW-DF2, 0.50 (55%) in r²SCAN+rVV10, 0.35 (39%) in optB88-vdW and 0.16 (18%) in RPBE. On average rev-vdW-DF2 put the 7 from the gas 0.56 eV (77%) too low, the 5 splittings on the surface 0.29 eV (31%) too low and the 3 recombinations 0.28 eV (22%) too high. In rev-vdW-DF2, 29 differences between them of over 0.2 eV (0.87 on average) were 58% off, and 86% had the right sign. So rev-vdW-DF2 missed our pass mark (0.2 eV and 25%, with differences under 50% off and 85% right in sign). RPBE met it. Trends between faces are barely tested. No measured case had a halogen, a precursor or a large ligand, or was on Mo or a silicide.", "In all 26 whole reactions that were checked against tabulated enthalpies (of metal halides, carbonyls and RuO₄), all four methods put the way from the gaseous precursor to the film too far uphill, by a mean 1.6 to 1.9 eV a molecule (47% to 57% of the mean size). Their spread doesn't show this error, and how it's shared among the steps is unknown.", "That check is of clean faces. Among spectators only two values were checked, water's binding among O on Ru and CO's barrier to burning among O on Rh (with 0.44 of a layer, against the measured 0.5), and the mean absolute error was 0.18 eV (20% of the mean size) in rev-vdW-DF2, 0.33 (37%) in r²SCAN+rVV10, 0.18 (21%) in optB88-vdW and 0.27 (30%) in RPBE. These are too few for a pass.", "A lower arrangement may exist. A fragment that is no step's reactant has seldom had such a start.", "Of 161 random states and tops on covered faces, a search twice as long from another seed found one lower by over 0.1 eV for 29 (18%), by 1.12 eV at most, and only a higher one for 25. It found one for 1 of the 2 that had none.", "In 14 random cases with no spin in the narrower cells, VASP's r²SCAN+rVV10 gave the saddles' heights over their two ends within 0.008 eV of this program's on average (1.0% of their mean size), and 0.04 eV at worst."], "outcome": "The top is a saddle that was converged on DFT's forces, with a negative curvature along its mode. DFT relaxations from its two sides gave the structures before and after it. Those could stop at 0.05 eV/Å, so either may be a shelf and no true minimum. The saddle's mode hardly changes the reacting Rh–O distance, so it's mainly another motion, such as a turn, a slide or an approach to the slab.", "top_above_the_reactants_eV": {"covered": {"rev-vdW-DF2": 0.83, "r²SCAN+rVV10": 0.78, "optB88-vdW": 0.87, "RPBE": 0.88, "range": "0.10 eV, 12% of their mean size (0.09 eV without RPBE)"}, "clean": {"rev-vdW-DF2": 0.87, "r²SCAN+rVV10": 0.89, "optB88-vdW": 0.9, "RPBE": 0.88}}, "top_above_the_free_molecule_eV": {"covered": {"rev-vdW-DF2": -2.41, "r²SCAN+rVV10": -3.36, "optB88-vdW": -2.47, "RPBE": 0.93, "range": "4.29 eV, 187% of their mean size (0.95 eV without RPBE)", "signs": "differ, but only by RPBE's"}, "clean": {"rev-vdW-DF2": -2.52, "r²SCAN+rVV10": -3.37, "optB88-vdW": -2.52, "RPBE": 0.47}}, "rise_of_the_top_from_the_clean_face_eV": {"rev-vdW-DF2": 0.11, "r²SCAN+rVV10": 0.01, "optB88-vdW": 0.05, "RPBE": 0.46, "range": "0.45 eV, 286% of their mean size (0.10 eV without RPBE)", "signs": "too near zero to tell"}, "entrance": "PET-MAD pressed the molecule through the layer onto the slab and lifted it off in several ways, and DFT relaxed only the highest point of the lowest one or two, with the height of its centre held and springs that keep its bonds from stretching far, which can raise it. A point whose layer then moved by over 0.8 Å is passed over, so the easiest way in may be lower. It lay 3.1 Å from the slab, and at -0.54 eV against the free molecule in rev-vdW-DF2. So no clear barrier over the gas was seen, but the potential may hide one further in.", "rates": {"about": "By transition-state theory, at kT/h over the highest in free energy of the top and the two sides, with no tunnelling, diffusion or count of equivalent paths. Where two fragments meet, a constant is per site, and is to be multiplied by both coverages. The adsorbate's atoms vibrate harmonically on a rigid slab, with imaginary modes and those under 50 cm⁻¹ raised to that, which understates the entropy of what is loosely bound. They leave out the layer's own vibrations and the entropy of its arrangements. The products apart have no energy here, so no rise to them is counted.", "°C": [200, 300, 400], "forward": {"rev-vdW-DF2_zero_point_change_to_the_top_eV": -0.05, "rev-vdW-DF2_prefactor_over_the_top_at_300_°C_per_s": "9.2e+12", "log10_rate_constant_per_s": {"rev-vdW-DF2": [4.5, 6.0, 7.1], "r²SCAN+rVV10": [5.1, 6.5, 7.5], "optB88-vdW": [4.1, 5.7, 6.8], "RPBE": [4.1, 5.7, 6.8], "range": [1.0, 0.8, 0.7], "range_without_RPBE": [1.0, 0.8, 0.7]}}, "from_the_gas": {"about": "Of an ideal gas that is trapped at every collision, and then either leaves or takes this step, on 15 sites a nm². It assumes a free way to where the path begins, which may be a ready hole in the layer, so the real chance may be orders of magnitude lower.", "collisions_per_site_and_s_at_10_Pa": [4200.0, 3800.0, 3500.0], "log10_chance_per_collision_if_the_way_in_is_free": {"rev-vdW-DF2": [0.0, 0.0, 0.0], "r²SCAN+rVV10": [0.0, 0.0, 0.0], "optB88-vdW": [0.0, 0.0, 0.0], "RPBE": [-16.3, -14.6, -13.4], "range": [16.3, 14.6, 13.4], "range_without_RPBE": [0.0, 0.0, 0.0]}}}, "in_rev-vdW-DF2": {"apart": {"Rh(hfac)(CO)2*": "Rh to 3 Rh; C to 1 Rh (×5); O to 1 Rh"}, "along_the_path": {"before": {"eV_against_the_top_on_the_structures_mesh": 0.0, "parting_Rh1–O6_Å": 2.32, "bonded": "Rh to 3 Rh; C to 1 Rh (×4); C to 2 Rh; O to 1 Rh (×3)"}, "top": {"eV_against_the_top_on_the_structures_mesh": 0.0, "parting_Rh1–O6_Å": 2.37, "bonded": "Rh to 3 Rh; C to 1 Rh (×4); C to 2 Rh; O to 1 Rh (×2)"}, "after": {"eV_against_the_top_on_the_structures_mesh": -0.34, "parting_Rh1–O6_Å": 3.2, "bonded": "Rh to 3 Rh; C to 1 Rh (×5); O to 1 Rh (×2)"}}, "at_the_top": {"bonds_to_the_slab_Å": {"Rh1–Rh(s)": [2.57, 2.68, 3.06], "C2–Rh(s)": [1.95], "C4–Rh(s)": [2.06, 2.38], "O6–Rh(s)": [2.06], "C7–Rh(s)": [2.2], "C8–Rh(s)": [2.19], "C10–Rh(s)": [2.18], "O11–Rh(s)": [2.08]}, "own_bonds_Å": {"Rh1–C2": 1.99, "C2–O3": 1.18, "Rh1–C4": 1.96, "C4–O5": 1.22, "Rh1–O6": 2.37, "O6–C7": 1.36, "C7–C8": 1.47, "C8–C10": 1.45, "C10–O11": 1.33, "C10–C12": 1.54, "C12–F13": 1.35, "C12–F14": 1.36, "C12–F15": 1.36, "C7–C16": 1.53, "C16–F17": 1.34, "C16–F18": 1.35, "C16–F19": 1.36}, "bader_charge_e": -1.21, "bader_charges_e": {"Rh1": 0.47, "C2": 0.85, "O3": -1.07, "C4": 0.68, "O5": -1.05, "O6": -1.01, "C7": 0.55, "C8": -0.09, "C10": 0.63, "O11": -0.99, "C12": 1.73, "F13": -0.61, "F14": -0.63, "F15": -0.63, "C16": 1.75, "F17": -0.63, "F18": -0.64, "F19": -0.61}, "work_function_eV": {"the_layer_alone": 5.72, "with_it": 5.85}, "wavenumbers_cm-1": "46i 42 53 55 56 64 74 79 87 90 98 160 167 182 189 191 206 224 235 275 297 300 328 365 370 391 409 413 436 437 462 488 508 543 546 566 602 631 676 715 767 810 898 974 1010 1056 1065 1090 1116 1167 1198 1202 1254 1379 1556 1794 3063", "to_the_nearest_spectators_Å": ["F17–F(l) 2.59"], "structure_Å": "Rh1 0.00 0.00 2.00; C2 1.92 -0.47 1.80; O3 2.69 -0.64 2.68; C4 -0.77 -1.75 1.54; O5 -1.69 -2.28 2.13; O6 0.81 2.21 1.71; C7 0.91 3.55 1.89; C8 -0.34 4.32 1.97; H9 -0.24 5.32 2.41; C10 -1.68 3.77 1.98; O11 -2.04 2.50 1.86; C12 -2.68 4.59 2.82; F13 -2.63 4.18 4.10; F14 -2.43 5.93 2.80; F15 -3.97 4.43 2.40; C16 1.93 3.83 3.00; F17 2.14 5.14 3.20; F18 3.13 3.25 2.74; F19 1.48 3.30 4.17; Rh(s) 0.24 2.04 -0.26; Rh(s) 1.61 -0.29 -0.11; Rh(s) -1.18 -0.26 -0.26; Rh(s) 0.18 -2.60 -0.08; Rh(s) 1.52 4.38 -0.05; Rh(s) -1.19 4.44 -0.04; Rh(s) -2.49 2.10 -0.12; F(l) 2.59 7.59 2.47"}}, "run_times": ["a search for a fragment's layers with the learned potential PET-MAD (184 atoms): 4,902 s on 16 vCPUs (AMD EPYC).", "anneals by molecular dynamics, and relaxations with a learned potential, and not DFT (114 atoms): 43 s on one shared H100.", "relaxations with a learned potential, and not DFT (114 atoms): 3 s on one shared H100.", "rev-vdW-DF2 relaxation of a slab in our DFT code, 4 runs (114 atoms): 243 to 383 s each on 16 vCPUs (AMD EPYC).", "rev-vdW-DF2 single point on a slab in our DFT code, with a search for lower electronic states, 4 runs (114 to 133 atoms): 110 to 3,563 s each on 16 vCPUs (AMD EPYC, Intel Xeon).", "a search for a fragment's poses with the learned potential PET-MAD (119 atoms): 3,265 s on 16 vCPUs (Intel Xeon).", "a search for a step's saddles with the learned potential PET-MAD, 2 runs (119 to 133 atoms): 2,594 to 4,059 s each on 16 vCPUs (AMD EPYC).", "a search for a fragment's poses among spectators with the learned potential PET-MAD (133 atoms): 1,728 s on 16 vCPUs (Intel Xeon).", "rev-vdW-DF2 search for a saddle and its ends in our DFT code, with the learned potential PET-MAD choosing the steps (133 atoms): 2,141 s on 16 vCPUs (AMD EPYC).", "r²SCAN+rVV10 single point on a slab in our DFT code, with a search for lower electronic states, 2 runs (114 to 133 atoms): 963 to 981 s each on 16 vCPUs (Intel Xeon).", "optB88-vdW single point on a slab in our DFT code, with a search for lower electronic states, 2 runs (114 to 133 atoms): 164 to 203 s each on 16 vCPUs (AMD EPYC, Intel Xeon).", "RPBE single point on a slab in our DFT code, with a search for lower electronic states, 2 runs (114 to 133 atoms): 130 to 178 s each on 16 vCPUs (AMD EPYC, Intel Xeon).", "rev-vdW-DF2 force constants of an adsorbate by finite differences in our DFT code, 4 runs (133 atoms): 1,534 to 2,408 s each on 16 vCPUs (Intel Xeon)."]}